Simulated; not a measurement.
{"material": "amorphous Al₀.₈Nd₀.₂O₁.₅ on GaN", "family": "amorphous insulators on GaN and silicon carbide", "design": {"channel": "GaN", "host": "Al", "guest": "Nd", "share": 0.2, "nitrogen": 0}, "what": "one periodic stack of amorphous Al₀.₈Nd₀.₂O₁.₅ and GaN(0001), with two interfaces", "formula": "Al40Ga120Nd10H18N120O84", "method": "Quenched from the melt with the learned potential PET-MAD, and partly relaxed in r²SCAN (our DFT code) with the channel's inner planes held. The barriers use this stack's line-up, HSE06 edges for the channel, and dielectric-dependent PBE0 edges for the vibrating glass. The channel is two mirrored halves, whose backs are capped with hydrogen and face each other across a gap.", "check_against_measurements": {"summary": "Barriers for holes were compared with 18 photoemission values from three groups, mostly of simple oxides on GaN. A change of insulator within one group's values was 0.63 eV off, against 1.03 eV for predicting no change, but among the metal oxides alone it was hardly better than predicting no change. Barriers for electrons failed the same check (1.6 eV off, no better than no change), and oxynitrides, the interface's own dipole and the other properties are unchecked.", "properties": {"barrier for holes": {"bar": "missed, with an error in a change of 0.63 eV, where 0.5 was allowed and predicting no change gives 1.03", "least_change_taken_as_resolved": "0.65 eV"}}, "failed": {"barrier for electrons": "an error in a change of 1.63 eV, against a bar of 0.50 and 1.60 for predicting no change"}}, "known_limit": "Against 12 measured cases on GaN and SiC, ten of this method's conduction edges were within about 0.8 eV, as often high as low. MgO's was about 3 eV too low, and that of an oxide of Al and Ti 1.5 eV too high. So a change in the barrier for electrons between insulators was no better than predicting none. Where our DFT code holds a lanthanide's 4f shell in the core, it uses pslibrary's PAW files with an added f projector. That projector was set by agreement with VASP, so a repeat in VASP isn't wholly independent.", "caveats": ["The learned potential treated Nd as La. DFT has Nd with its 4f shell in the core, so the edges leave out any 4f levels.", "By our own rule, a cell is partly crystallised if its cations' strongest Bragg peak is over half a perfect crystal's. Glassy ones have 0.15 to 0.4 of it, and some lie between.", "The hybrid's gaps of these glasses can miss those of real films by about 2 eV either way. Silica's is 9.9 eV against a measured 8.9 (Afanas'ev and Stesmans, 2000), and MgO's barriers on GaN are 2.3 eV for holes and 0.1 for electrons, against a measured 1.2 and 2.8 (Supardan and colleagues, 2019)."], "against_photoemission": "This very pair wasn't compared. In the check's Al₂O₃ on GaN, the insulator's conduction edge over the channel's valence edge is 0.13 eV above the median of 3 series of measurements (whose values span 0.8 eV), and the barrier for holes is within 0.1 eV of the median of 2 series of measurements (whose values span 0.8 eV). This design may miss by another amount.", "quench_ps": 13.8, "partly_crystallised": false, "strongest_bragg_peak_of_the_cations": 0.197, "barriers_ev": {"electrons": 2.315, "holes": 1.253}, "r2scan_gap_at_one_k_point_ev": 2.057, "largest_force_left_ev_angstrom": 0.133, "structure_from_learned_potential": {"lattice_angstrom": [[9.567, 5.524, 0.0], [-9.567, 5.524, 0.0], [0.0, 0.0, 47.318]], "sites_fractional": [["Ga", 0.0048, 0.5053, 0.5922], ["Ga", 0.1682, 0.838, 0.5889], ["Ga", 0.9977, 0.0001, 0.5903], ["Ga", 0.1633, 0.33, 0.5936], ["Ga", 0.333, 0.6669, 0.5919], ["Ga", 0.3373, 0.1703, 0.5962], ["Ga", 0.4988, 0.4965, 0.5931], ["Ga", 0.6678, 0.8299, 0.5929], ["Ga", 0.502, 0.9938, 0.5952], ["Ga", 0.6723, 0.3351, 0.5943], ["Ga", 0.8345, 0.6677, 0.5914], ["Ga", 0.8295, 0.1654, 0.5918], ["N", 0.1693, 0.6702, 0.5782], ["N", 0.3395, 0.0053, 0.5805], ["N", 0.1698, 0.1659, 0.58], ["N", 0.3296, 0.4975, 0.58], ["N", 0.5021, 0.8294, 0.5791], ["N", 0.5023, 0.3295, 0.5804], ["N", 0.6659, 0.6632, 0.5791], ["N", 0.8313, 0.9976, 0.5787], ["N", 0.6632, 0.1647, 0.5799], ["N", 0.8368, 0.5023, 0.5791], ["N", 0.9989, 0.835, 0.578], ["N", 0.9988, 0.335, 0.5796], ["Ga", 0.167, 0.6665, 0.5372], ["Ga", 0.3361, 0.0027, 0.5386], ["Ga", 0.1684, 0.1672, 0.5383], ["Ga", 0.3329, 0.4995, 0.5384], ["Ga", 0.5005, 0.8334, 0.5381], ["Ga", 0.5003, 0.3321, 0.5388], ["Ga", 0.6661, 0.666, 0.538], ["Ga", 0.8324, 0.9994, 0.5375], ["Ga", 0.6656, 0.1664, 0.5386], ["Ga", 0.8333, 0.4996, 0.538], ["Ga", 0.9993, 0.8332, 0.537], ["Ga", 1.0, 0.3336, 0.5382], ["N", 0.0, 0.5, 0.5245], ["N", 0.1667, 0.8333, 0.5245], ["N", 0.0, 0.0, 0.5245], ["N", 0.1667, 0.3333, 0.5245], ["N", 0.3333, 0.6667, 0.5245], ["N", 0.3333, 0.1667, 0.5245], ["N", 0.5, 0.5, 0.5245], ["N", 0.6667, 0.8333, 0.5245], ["N", 0.5, 0.0, 0.5245], ["N", 0.6667, 0.3333, 0.5245], ["N", 0.8333, 0.6667, 0.5245], ["N", 0.8333, 0.1667, 0.5245], ["Ga", 0.0, 0.5, 0.4832], ["Ga", 0.1667, 0.8333, 0.4832], ["Ga", 0.0, 0.0, 0.4832], ["Ga", 0.1667, 0.3333, 0.4832], ["Ga", 0.3333, 0.6667, 0.4832], ["Ga", 0.3333, 0.1667, 0.4832], ["Ga", 0.5, 0.5, 0.4832], ["Ga", 0.6667, 0.8333, 0.4832], ["Ga", 0.5, 0.0, 0.4832], ["Ga", 0.6667, 0.3333, 0.4832], ["Ga", 0.8333, 0.6667, 0.4832], ["Ga", 0.8333, 0.1667, 0.4832], ["N", 0.1667, 0.6667, 0.4697], ["N", 0.3333, 1.0, 0.4697], ["N", 0.1667, 0.1667, 0.4697], ["N", 0.3333, 0.5, 0.4697], ["N", 0.5, 0.8333, 0.4697], ["N", 0.5, 0.3333, 0.4697], ["N", 0.6667, 0.6667, 0.4697], ["N", 0.8333, 1.0, 0.4697], ["N", 0.6667, 0.1667, 0.4697], ["N", 0.8333, 0.5, 0.4697], ["N", 0.0, 0.8333, 0.4697], ["N", 1.0, 0.3333, 0.4697], ["Ga", 0.1667, 0.6667, 0.4283], ["Ga", 0.3333, 1.0, 0.4283], ["Ga", 0.1667, 0.1667, 0.4283], ["Ga", 0.3333, 0.5, 0.4283], ["Ga", 0.5, 0.8333, 0.4283], ["Ga", 0.5, 0.3333, 0.4283], ["Ga", 0.6667, 0.6667, 0.4283], ["Ga", 0.8333, 1.0, 0.4283], ["Ga", 0.6667, 0.1667, 0.4283], ["Ga", 0.8333, 0.5, 0.4283], ["Ga", 0.0, 0.8333, 0.4283], ["Ga", 1.0, 0.3333, 0.4283], ["N", 0.0, 0.5, 0.4148], ["N", 0.1667, 0.8333, 0.4148], ["N", 0.0, 0.0, 0.4148], ["N", 0.1667, 0.3333, 0.4148], ["N", 0.3333, 0.6667, 0.4148], ["N", 0.3333, 0.1667, 0.4148], ["N", 0.5, 0.5, 0.4148], ["N", 0.6667, 0.8333, 0.4148], ["N", 0.5, 0.0, 0.4148], ["N", 0.6667, 0.3333, 0.4148], ["N", 0.8333, 0.6667, 0.4148], ["N", 0.8333, 0.1667, 0.4148], ["Ga", 0.0, 0.5, 0.3734], ["Ga", 0.1667, 0.8333, 0.3734], ["Ga", 0.0, 0.0, 0.3734], ["Ga", 0.1667, 0.3333, 0.3734], ["Ga", 0.3333, 0.6667, 0.3734], ["Ga", 0.3333, 0.1667, 0.3734], ["Ga", 0.5, 0.5, 0.3734], ["Ga", 0.6667, 0.8333, 0.3734], ["Ga", 0.5, 0.0, 0.3734], ["Ga", 0.6667, 0.3333, 0.3734], ["Ga", 0.8333, 0.6667, 0.3734], ["Ga", 0.8333, 0.1667, 0.3734], ["N", 0.1667, 0.6667, 0.3599], ["N", 0.3333, 1.0, 0.3599], ["N", 0.1667, 0.1667, 0.3599], ["N", 0.3333, 0.5, 0.3599], ["N", 0.5, 0.8333, 0.3599], ["N", 0.5, 0.3333, 0.3599], ["N", 0.6667, 0.6667, 0.3599], ["N", 0.8333, 1.0, 0.3599], ["N", 0.6667, 0.1667, 0.3599], ["N", 0.8333, 0.5, 0.3599], ["N", 0.0, 0.8333, 0.3599], ["N", 1.0, 0.3333, 0.3599], ["H", 0.3333, 1.0, 0.3383], ["H", 0.1667, 0.1667, 0.3383], ["H", 0.3333, 0.5, 0.3383], ["H", 0.5, 0.8333, 0.3383], ["H", 0.6667, 0.6667, 0.3383], ["H", 0.6667, 0.1667, 0.3383], ["H", 0.8333, 0.5, 0.3383], ["H", 0.0, 0.8333, 0.3383], ["H", 1.0, 0.3333, 0.3383], ["Ga", 0.0055, 0.501, 0.0032], ["Ga", 0.1748, 0.8352, 0.0012], ["Ga", 0.0011, 0.9979, 0.001], ["Ga", 0.168, 0.3317, 0.0012], ["Ga", 0.3358, 0.6658, 0.0033], ["Ga", 0.3425, 0.1659, 0.9978], ["Ga", 0.5036, 0.497, 0.9981], ["Ga", 0.6691, 0.8351, 0.9985], ["Ga", 0.5032, 0.9981, 0.0033], ["Ga", 0.6717, 0.3308, 0.0014], ["Ga", 0.8456, 0.6728, 0.9963], ["Ga", 0.8379, 0.1664, 0.9995], ["N", 0.1704, 0.6656, 0.0155], ["N", 0.3382, 0.0036, 0.0142], ["N", 0.174, 0.1654, 0.0121], ["N", 0.3393, 0.4978, 0.0138], ["N", 0.5023, 0.8317, 0.0152], ["N", 0.5047, 0.3335, 0.0126], ["N", 0.6731, 0.6654, 0.0101], ["N", 0.8344, 0.0001, 0.0137], ["N", 0.6719, 0.1653, 0.0146], ["N", 0.8352, 0.5034, 0.0129], ["N", 0.0041, 0.8327, 0.0136], ["N", 0.0027, 0.3323, 0.0147], ["Ga", 0.1672, 0.6668, 0.056], ["Ga", 0.3336, 0.001, 0.0552], ["Ga", 0.1681, 0.1662, 0.0543], ["Ga", 0.3344, 0.4994, 0.0551], ["Ga", 0.501, 0.8332, 0.0557], ["Ga", 0.5, 0.3333, 0.0544], ["Ga", 0.668, 0.6666, 0.0534], ["Ga", 0.8328, 0.0001, 0.0547], ["Ga", 0.6681, 0.1666, 0.0554], ["Ga", 0.8332, 0.5015, 0.0547], ["Ga", 0.9998, 0.8325, 0.0547], ["Ga", 1.0, 0.3326, 0.0555], ["N", 0.0, 0.5, 0.0684], ["N", 0.1667, 0.8333, 0.0684], ["N", 0.0, 0.0, 0.0684], ["N", 0.1667, 0.3333, 0.0684], ["N", 0.3333, 0.6667, 0.0684], ["N", 0.3333, 0.1667, 0.0684], ["N", 0.5, 0.5, 0.0684], ["N", 0.6667, 0.8333, 0.0684], ["N", 0.5, 0.0, 0.0684], ["N", 0.6667, 0.3333, 0.0684], ["N", 0.8333, 0.6667, 0.0684], ["N", 0.8333, 0.1667, 0.0684], ["Ga", 0.0, 0.5, 0.1098], ["Ga", 0.1667, 0.8333, 0.1098], ["Ga", 0.0, 0.0, 0.1098], ["Ga", 0.1667, 0.3333, 0.1098], ["Ga", 0.3333, 0.6667, 0.1098], ["Ga", 0.3333, 0.1667, 0.1098], ["Ga", 0.5, 0.5, 0.1098], ["Ga", 0.6667, 0.8333, 0.1098], ["Ga", 0.5, 0.0, 0.1098], ["Ga", 0.6667, 0.3333, 0.1098], ["Ga", 0.8333, 0.6667, 0.1098], ["Ga", 0.8333, 0.1667, 0.1098], ["N", 0.1667, 0.6667, 0.1233], ["N", 0.3333, 1.0, 0.1233], ["N", 0.1667, 0.1667, 0.1233], ["N", 0.3333, 0.5, 0.1233], ["N", 0.5, 0.8333, 0.1233], ["N", 0.5, 0.3333, 0.1233], ["N", 0.6667, 0.6667, 0.1233], ["N", 0.8333, 1.0, 0.1233], ["N", 0.6667, 0.1667, 0.1233], ["N", 0.8333, 0.5, 0.1233], ["N", 0.0, 0.8333, 0.1233], ["N", 1.0, 0.3333, 0.1233], ["Ga", 0.1667, 0.6667, 0.1647], ["Ga", 0.3333, 1.0, 0.1647], ["Ga", 0.1667, 0.1667, 0.1647], ["Ga", 0.3333, 0.5, 0.1647], ["Ga", 0.5, 0.8333, 0.1647], ["Ga", 0.5, 0.3333, 0.1647], ["Ga", 0.6667, 0.6667, 0.1647], ["Ga", 0.8333, 1.0, 0.1647], ["Ga", 0.6667, 0.1667, 0.1647], ["Ga", 0.8333, 0.5, 0.1647], ["Ga", 0.0, 0.8333, 0.1647], ["Ga", 1.0, 0.3333, 0.1647], ["N", 0.0, 0.5, 0.1782], ["N", 0.1667, 0.8333, 0.1782], ["N", 0.0, 0.0, 0.1782], ["N", 0.1667, 0.3333, 0.1782], ["N", 0.3333, 0.6667, 0.1782], ["N", 0.3333, 0.1667, 0.1782], ["N", 0.5, 0.5, 0.1782], ["N", 0.6667, 0.8333, 0.1782], ["N", 0.5, 0.0, 0.1782], ["N", 0.6667, 0.3333, 0.1782], ["N", 0.8333, 0.6667, 0.1782], ["N", 0.8333, 0.1667, 0.1782], ["Ga", 0.0, 0.5, 0.2196], ["Ga", 0.1667, 0.8333, 0.2196], ["Ga", 0.0, 0.0, 0.2196], ["Ga", 0.1667, 0.3333, 0.2196], ["Ga", 0.3333, 0.6667, 0.2196], ["Ga", 0.3333, 0.1667, 0.2196], ["Ga", 0.5, 0.5, 0.2196], ["Ga", 0.6667, 0.8333, 0.2196], ["Ga", 0.5, 0.0, 0.2196], ["Ga", 0.6667, 0.3333, 0.2196], ["Ga", 0.8333, 0.6667, 0.2196], ["Ga", 0.8333, 0.1667, 0.2196], ["N", 0.1667, 0.6667, 0.2331], ["N", 0.3333, 1.0, 0.2331], ["N", 0.1667, 0.1667, 0.2331], ["N", 0.3333, 0.5, 0.2331], ["N", 0.5, 0.8333, 0.2331], ["N", 0.5, 0.3333, 0.2331], ["N", 0.6667, 0.6667, 0.2331], ["N", 0.8333, 1.0, 0.2331], ["N", 0.6667, 0.1667, 0.2331], ["N", 0.8333, 0.5, 0.2331], ["N", 0.0, 0.8333, 0.2331], ["N", 1.0, 0.3333, 0.2331], ["H", 0.3333, 1.0, 0.2546], ["H", 0.1667, 0.1667, 0.2546], ["H", 0.3333, 0.5, 0.2546], ["H", 0.5, 0.8333, 0.2546], ["H", 0.6667, 0.6667, 0.2546], ["H", 0.6667, 0.1667, 0.2546], ["H", 0.8333, 0.5, 0.2546], ["H", 0.0, 0.8333, 0.2546], ["H", 1.0, 0.3333, 0.2546], ["O", 0.5631, 0.7073, 0.8325], ["O", 0.9755, 0.9906, 0.9631], ["O", 0.0208, 0.0612, 0.7275], ["O", 0.2873, 0.2565, 0.9118], ["O", 0.2179, 0.7677, 0.679], ["O", 0.9302, 0.7466, 0.7233], ["O", 0.4556, 0.273, 0.7407], ["Al", 0.7939, 0.7801, 0.6527], ["Al", 0.5314, 0.8461, 0.8435], ["O", 0.8153, 0.8854, 0.9149], ["Al", 0.8538, 0.3513, 0.9492], ["O", 0.3933, 0.8649, 0.8576], ["Al", 0.3227, 0.4987, 0.95], ["O", 0.0456, 0.3362, 0.7894], ["O", 0.1864, 0.5469, 0.7095], ["O", 0.8225, 0.1344, 0.6297], ["Al", 0.4702, 0.0487, 0.8064], ["O", 0.4436, 0.397, 0.8313], ["O", 0.5407, 0.2331, 0.8006], ["Al", 0.2086, 0.8547, 0.7632], ["Al", 0.3846, 0.2293, 0.8157], ["Al", 0.5527, 0.6034, 0.7475], ["Al", 0.97, 0.1442, 0.6448], ["Al", 0.3071, 0.6582, 0.735], ["O", 0.658, 0.5349, 0.731], ["Nd", 0.2082, 0.4331, 0.6736], ["O", 0.5698, 0.3275, 0.9126], ["Nd", 0.9823, 0.5508, 0.7213], ["O", 0.6267, 0.9267, 0.8747], ["O", 0.7319, 0.0465, 0.7188], ["O", 0.418, 0.085, 0.6873], ["O", 0.6582, 0.757, 0.7273], ["O", 0.6791, 0.2819, 0.711], ["O", 0.2986, 0.1414, 0.637], ["Al", 0.4824, 0.9562, 0.891], ["Al", 0.4371, 0.3202, 0.9337], ["Al", 0.5377, 0.1461, 0.9461], ["Al", 0.0146, 0.7187, 0.8157], ["Al", 0.7492, 0.7695, 0.8238], ["O", 0.0887, 0.8419, 0.7893], ["O", 0.0831, 0.9759, 0.9152], ["O", 0.8531, 0.3803, 0.9135], ["Nd", 0.5523, 0.0973, 0.7406], ["O", 0.7902, 0.8966, 0.7972], ["O", 0.3809, 0.9672, 0.776], ["Al", 0.7676, 0.7032, 0.7085], ["Al", 0.9328, 0.8649, 0.9357], ["O", 0.4594, 0.4604, 0.9575], ["Al", 0.916, 0.1318, 0.7146], ["O", 0.8277, 0.6628, 0.8169], ["O", 0.3539, 0.6623, 0.9638], ["O", 0.5721, 0.967, 0.8151], ["O", 0.3208, 0.6886, 0.6315], ["Al", 0.0515, 0.6775, 0.9479], ["Al", 0.5813, 0.366, 0.7141], ["Al", 0.1405, 0.9823, 0.6437], ["O", 0.2536, 0.2656, 0.6927], ["O", 0.5861, 0.8989, 0.6774], ["O", 0.4026, 0.1805, 0.9584], ["O", 0.7575, 0.2831, 0.8636], ["Nd", 0.2625, 0.3997, 0.8683], ["O", 0.0269, 0.5656, 0.8192], ["O", 0.5022, 0.99, 0.9637], ["O", 0.1902, 0.6909, 0.7549], ["Al", 0.026, 0.9222, 0.7104], ["O", 0.4434, 0.6155, 0.6699], ["Al", 0.8557, 0.5225, 0.6453], ["O", 0.6621, 0.7977, 0.6323], ["O", 0.4509, 0.8321, 0.7294], ["O", 0.683, 0.2981, 0.9626], ["Al", 0.1814, 0.7141, 0.6445], ["O", 0.5894, 0.1075, 0.9123], ["Al", 0.5276, 0.5178, 0.6628], ["O", 0.3753, 0.5428, 0.7435], ["O", 0.2192, 0.5968, 0.8721], ["Al", 0.4518, 0.5436, 0.8134], ["Al", 0.2664, 0.6563, 0.9064], ["Al", 0.2672, 0.9248, 0.6953], ["O", 0.6392, 0.8353, 0.9613], ["O", 0.2988, 0.5183, 0.9148], ["O", 0.8817, 0.5174, 0.6803], ["O", 0.5625, 0.574, 0.784], ["O", 0.9508, 0.1861, 0.679], ["O", 0.9861, 0.2866, 0.7342], ["Al", 0.9104, 0.2949, 0.766], ["Al", 0.1054, 0.4585, 0.8158], ["O", 0.9874, 0.5084, 0.964], ["Nd", 0.6705, 0.1434, 0.6661], ["O", 0.8389, 0.8732, 0.8531], ["O", 0.2863, 0.5178, 0.8199], ["O", 0.1481, 0.9776, 0.6802], ["O", 0.5159, 0.961, 0.6324], ["Al", 0.8726, 0.2166, 0.8569], ["O", 0.8571, 0.4227, 0.7635], ["O", 0.7488, 0.1396, 0.7742], ["O", 0.8596, 0.1168, 0.8278], ["O", 0.2403, 0.1923, 0.7945], ["O", 0.181, 0.1424, 0.8615], ["O", 0.8689, 0.2078, 0.9609], ["O", 0.8724, 0.8697, 0.685], ["O", 0.7239, 0.3583, 0.632], ["O", 0.9038, 0.7075, 0.9545], ["Al", 0.2694, 0.922, 0.855], ["O", 0.4186, 0.8164, 0.9158], ["O", 0.0404, 0.3652, 0.8501], ["O", 0.1879, 0.8165, 0.9641], ["O", 0.8473, 0.6752, 0.6312], ["O", 0.3293, 0.0091, 0.8879], ["O", 0.6945, 0.6311, 0.6749], ["O", 0.0267, 0.5573, 0.6314], ["Al", 0.49, 0.8318, 0.9504], ["Nd", 0.7032, 0.4576, 0.7855], ["Al", 0.3529, 0.2009, 0.6749], ["Al", 0.2236, 0.0883, 0.8945], ["Al", 0.4997, 0.7865, 0.6495], ["Nd", 0.2336, 0.2658, 0.745], ["O", 0.3486, 0.0582, 0.83], ["O", 0.1108, 0.6572, 0.9151], ["Al", 0.7953, 0.9425, 0.8825], ["Nd", 0.0166, 0.1619, 0.9304], ["O", 0.095, 0.8017, 0.8484], ["O", 0.9891, 0.9918, 0.6324], ["Nd", 0.9956, 0.5471, 0.8717], ["O", 0.1739, 0.3505, 0.9625], ["O", 0.1582, 0.847, 0.6284], ["O", 0.2025, 0.93, 0.7295], ["O", 0.12, 0.2913, 0.6312], ["Al", 0.6076, 0.8705, 0.7123], ["Al", 0.745, 0.028, 0.8004], ["O", 0.9015, 0.1304, 0.8855], ["Al", 0.687, 0.2812, 0.8972], ["O", 0.4716, 0.4556, 0.6297], ["O", 0.5104, 0.3657, 0.6803], ["Nd", 0.0384, 0.0437, 0.8217]]}, "structure_after_r2scan": {"lattice_angstrom": [[9.567, 5.524, 0.0], [-9.567, 5.524, 0.0], [0.0, 0.0, 47.318]], "sites_fractional": [["Ga", 0.002, 0.5042, 0.593], ["Ga", 0.1664, 0.8369, 0.5892], ["Ga", 0.9969, 0.0006, 0.5906], ["Ga", 0.1626, 0.3307, 0.5941], ["Ga", 0.331, 0.6666, 0.5918], ["Ga", 0.3365, 0.17, 0.5961], ["Ga", 0.498, 0.4958, 0.5931], ["Ga", 0.6658, 0.8289, 0.593], ["Ga", 0.5006, 0.9934, 0.5953], ["Ga", 0.6713, 0.3346, 0.5949], ["Ga", 0.8328, 0.6676, 0.5918], ["Ga", 0.828, 0.1647, 0.5925], ["N", 0.1666, 0.6689, 0.5783], ["N", 0.3377, 0.0041, 0.5804], ["N", 0.1689, 0.1666, 0.5801], ["N", 0.3288, 0.4974, 0.5801], ["N", 0.5006, 0.8291, 0.579], ["N", 0.5018, 0.3288, 0.5802], ["N", 0.6647, 0.6629, 0.579], ["N", 0.8302, 0.9974, 0.5789], ["N", 0.6626, 0.1646, 0.5801], ["N", 0.8352, 0.5021, 0.5793], ["N", 0.9977, 0.8352, 0.5782], ["N", 0.9973, 0.3347, 0.5799], ["Ga", 0.1665, 0.6662, 0.5374], ["Ga", 0.336, 0.0026, 0.5388], ["Ga", 0.1684, 0.1674, 0.5385], ["Ga", 0.3327, 0.4995, 0.5386], ["Ga", 0.5004, 0.8334, 0.5382], ["Ga", 0.5004, 0.3319, 0.5389], ["Ga", 0.666, 0.6661, 0.5381], ["Ga", 0.8323, 0.9994, 0.5378], ["Ga", 0.6655, 0.1665, 0.5389], ["Ga", 0.8332, 0.4997, 0.5383], ["Ga", 0.999, 0.8333, 0.5372], ["Ga", 0.9998, 0.3337, 0.5385], ["N", 0.0, 0.5, 0.5245], ["N", 0.1667, 0.8333, 0.5245], ["N", 0.0, 0.0, 0.5245], ["N", 0.1667, 0.3333, 0.5245], ["N", 0.3333, 0.6667, 0.5245], ["N", 0.3333, 0.1667, 0.5245], ["N", 0.5, 0.5, 0.5245], ["N", 0.6667, 0.8333, 0.5245], ["N", 0.5, 0.0, 0.5245], ["N", 0.6667, 0.3333, 0.5245], ["N", 0.8333, 0.6667, 0.5245], ["N", 0.8333, 0.1667, 0.5245], ["Ga", 0.0, 0.5, 0.4832], ["Ga", 0.1667, 0.8333, 0.4832], ["Ga", 0.0, 0.0, 0.4832], ["Ga", 0.1667, 0.3333, 0.4832], ["Ga", 0.3333, 0.6667, 0.4832], ["Ga", 0.3333, 0.1667, 0.4832], ["Ga", 0.5, 0.5, 0.4832], ["Ga", 0.6667, 0.8333, 0.4832], ["Ga", 0.5, 0.0, 0.4832], ["Ga", 0.6667, 0.3333, 0.4832], ["Ga", 0.8333, 0.6667, 0.4832], ["Ga", 0.8333, 0.1667, 0.4832], ["N", 0.1667, 0.6667, 0.4697], ["N", 0.3333, 1.0, 0.4697], ["N", 0.1667, 0.1667, 0.4697], ["N", 0.3333, 0.5, 0.4697], ["N", 0.5, 0.8333, 0.4697], ["N", 0.5, 0.3333, 0.4697], ["N", 0.6667, 0.6667, 0.4697], ["N", 0.8333, 1.0, 0.4697], ["N", 0.6667, 0.1667, 0.4697], ["N", 0.8333, 0.5, 0.4697], ["N", 0.0, 0.8333, 0.4697], ["N", 1.0, 0.3333, 0.4697], ["Ga", 0.1667, 0.6667, 0.4283], ["Ga", 0.3333, 1.0, 0.4283], ["Ga", 0.1667, 0.1667, 0.4283], ["Ga", 0.3333, 0.5, 0.4283], ["Ga", 0.5, 0.8333, 0.4283], ["Ga", 0.5, 0.3333, 0.4283], ["Ga", 0.6667, 0.6667, 0.4283], ["Ga", 0.8333, 1.0, 0.4283], ["Ga", 0.6667, 0.1667, 0.4283], ["Ga", 0.8333, 0.5, 0.4283], ["Ga", 0.0, 0.8333, 0.4283], ["Ga", 1.0, 0.3333, 0.4283], ["N", 0.0, 0.5, 0.4148], ["N", 0.1667, 0.8333, 0.4148], ["N", 0.0, 0.0, 0.4148], ["N", 0.1667, 0.3333, 0.4148], ["N", 0.3333, 0.6667, 0.4148], ["N", 0.3333, 0.1667, 0.4148], ["N", 0.5, 0.5, 0.4148], ["N", 0.6667, 0.8333, 0.4148], ["N", 0.5, 0.0, 0.4148], ["N", 0.6667, 0.3333, 0.4148], ["N", 0.8333, 0.6667, 0.4148], ["N", 0.8333, 0.1667, 0.4148], ["Ga", 0.0, 0.5, 0.3734], ["Ga", 0.1667, 0.8333, 0.3734], ["Ga", 0.0, 0.0, 0.3734], ["Ga", 0.1667, 0.3333, 0.3734], ["Ga", 0.3333, 0.6667, 0.3734], ["Ga", 0.3333, 0.1667, 0.3734], ["Ga", 0.5, 0.5, 0.3734], ["Ga", 0.6667, 0.8333, 0.3734], ["Ga", 0.5, 0.0, 0.3734], ["Ga", 0.6667, 0.3333, 0.3734], ["Ga", 0.8333, 0.6667, 0.3734], ["Ga", 0.8333, 0.1667, 0.3734], ["N", 0.1667, 0.6667, 0.3599], ["N", 0.3333, 1.0, 0.3599], ["N", 0.1667, 0.1667, 0.3599], ["N", 0.3333, 0.5, 0.3599], ["N", 0.5, 0.8333, 0.3599], ["N", 0.5, 0.3333, 0.3599], ["N", 0.6667, 0.6667, 0.3599], ["N", 0.8333, 1.0, 0.3599], ["N", 0.6667, 0.1667, 0.3599], ["N", 0.8333, 0.5, 0.3599], ["N", 0.0, 0.8333, 0.3599], ["N", 1.0, 0.3333, 0.3599], ["H", 0.3333, 1.0, 0.3383], ["H", 0.1667, 0.1667, 0.3383], ["H", 0.3333, 0.5, 0.3383], ["H", 0.5, 0.8333, 0.3383], ["H", 0.6667, 0.6667, 0.3383], ["H", 0.6667, 0.1667, 0.3383], ["H", 0.8333, 0.5, 0.3383], ["H", 0.0, 0.8333, 0.3383], ["H", 1.0, 0.3333, 0.3383], ["Ga", 0.0022, 0.5029, 0.0026], ["Ga", 0.1719, 0.8365, 0.0006], ["Ga", 0.9959, 0.9987, 0.9997], ["Ga", 0.1648, 0.3335, 0.0012], ["Ga", 0.3332, 0.6672, 0.0034], ["Ga", 0.3374, 0.1659, 0.998], ["Ga", 0.4993, 0.4972, 0.9976], ["Ga", 0.6662, 0.8377, 0.9983], ["Ga", 0.5009, 0.0015, 0.0022], ["Ga", 0.6673, 0.3313, 0.0013], ["Ga", 0.8425, 0.6746, 0.9958], ["Ga", 0.835, 0.1684, 0.9992], ["N", 0.1675, 0.6668, 0.0153], ["N", 0.3354, 0.0041, 0.0142], ["N", 0.1691, 0.1658, 0.0118], ["N", 0.3367, 0.4991, 0.0138], ["N", 0.4995, 0.8345, 0.0149], ["N", 0.5009, 0.3344, 0.0126], ["N", 0.6696, 0.6667, 0.0097], ["N", 0.8318, 0.0022, 0.0137], ["N", 0.6693, 0.1666, 0.0145], ["N", 0.8319, 0.5046, 0.0128], ["N", 0.0013, 0.835, 0.0131], ["N", 0.0001, 0.3347, 0.0146], ["Ga", 0.1668, 0.6669, 0.0558], ["Ga", 0.3334, 0.0008, 0.055], ["Ga", 0.1672, 0.1659, 0.0541], ["Ga", 0.3342, 0.4996, 0.055], ["Ga", 0.5007, 0.834, 0.0555], ["Ga", 0.4996, 0.3335, 0.0543], ["Ga", 0.6676, 0.6667, 0.0531], ["Ga", 0.8327, 0.0005, 0.0546], ["Ga", 0.6677, 0.1664, 0.0553], ["Ga", 0.8327, 0.5016, 0.0545], ["Ga", 0.9995, 0.8331, 0.0543], ["Ga", 0.9996, 0.333, 0.0553], ["N", 0.0, 0.5, 0.0684], ["N", 0.1667, 0.8333, 0.0684], ["N", 0.0, 0.0, 0.0684], ["N", 0.1667, 0.3333, 0.0684], ["N", 0.3333, 0.6667, 0.0684], ["N", 0.3333, 0.1667, 0.0684], ["N", 0.5, 0.5, 0.0684], ["N", 0.6667, 0.8333, 0.0684], ["N", 0.5, 0.0, 0.0684], ["N", 0.6667, 0.3333, 0.0684], ["N", 0.8333, 0.6667, 0.0684], ["N", 0.8333, 0.1667, 0.0684], ["Ga", 0.0, 0.5, 0.1098], ["Ga", 0.1667, 0.8333, 0.1098], ["Ga", 0.0, 0.0, 0.1098], ["Ga", 0.1667, 0.3333, 0.1098], ["Ga", 0.3333, 0.6667, 0.1098], ["Ga", 0.3333, 0.1667, 0.1098], ["Ga", 0.5, 0.5, 0.1098], ["Ga", 0.6667, 0.8333, 0.1098], ["Ga", 0.5, 0.0, 0.1098], ["Ga", 0.6667, 0.3333, 0.1098], ["Ga", 0.8333, 0.6667, 0.1098], ["Ga", 0.8333, 0.1667, 0.1098], ["N", 0.1667, 0.6667, 0.1233], ["N", 0.3333, 1.0, 0.1233], ["N", 0.1667, 0.1667, 0.1233], ["N", 0.3333, 0.5, 0.1233], ["N", 0.5, 0.8333, 0.1233], ["N", 0.5, 0.3333, 0.1233], ["N", 0.6667, 0.6667, 0.1233], ["N", 0.8333, 1.0, 0.1233], ["N", 0.6667, 0.1667, 0.1233], ["N", 0.8333, 0.5, 0.1233], ["N", 0.0, 0.8333, 0.1233], ["N", 1.0, 0.3333, 0.1233], ["Ga", 0.1667, 0.6667, 0.1647], ["Ga", 0.3333, 1.0, 0.1647], ["Ga", 0.1667, 0.1667, 0.1647], ["Ga", 0.3333, 0.5, 0.1647], ["Ga", 0.5, 0.8333, 0.1647], ["Ga", 0.5, 0.3333, 0.1647], ["Ga", 0.6667, 0.6667, 0.1647], ["Ga", 0.8333, 1.0, 0.1647], ["Ga", 0.6667, 0.1667, 0.1647], ["Ga", 0.8333, 0.5, 0.1647], ["Ga", 0.0, 0.8333, 0.1647], ["Ga", 1.0, 0.3333, 0.1647], ["N", 0.0, 0.5, 0.1782], ["N", 0.1667, 0.8333, 0.1782], ["N", 0.0, 0.0, 0.1782], ["N", 0.1667, 0.3333, 0.1782], ["N", 0.3333, 0.6667, 0.1782], ["N", 0.3333, 0.1667, 0.1782], ["N", 0.5, 0.5, 0.1782], ["N", 0.6667, 0.8333, 0.1782], ["N", 0.5, 0.0, 0.1782], ["N", 0.6667, 0.3333, 0.1782], ["N", 0.8333, 0.6667, 0.1782], ["N", 0.8333, 0.1667, 0.1782], ["Ga", 0.0, 0.5, 0.2196], ["Ga", 0.1667, 0.8333, 0.2196], ["Ga", 0.0, 0.0, 0.2196], ["Ga", 0.1667, 0.3333, 0.2196], ["Ga", 0.3333, 0.6667, 0.2196], ["Ga", 0.3333, 0.1667, 0.2196], ["Ga", 0.5, 0.5, 0.2196], ["Ga", 0.6667, 0.8333, 0.2196], ["Ga", 0.5, 0.0, 0.2196], ["Ga", 0.6667, 0.3333, 0.2196], ["Ga", 0.8333, 0.6667, 0.2196], ["Ga", 0.8333, 0.1667, 0.2196], ["N", 0.1667, 0.6667, 0.2331], ["N", 0.3333, 1.0, 0.2331], ["N", 0.1667, 0.1667, 0.2331], ["N", 0.3333, 0.5, 0.2331], ["N", 0.5, 0.8333, 0.2331], ["N", 0.5, 0.3333, 0.2331], ["N", 0.6667, 0.6667, 0.2331], ["N", 0.8333, 1.0, 0.2331], ["N", 0.6667, 0.1667, 0.2331], ["N", 0.8333, 0.5, 0.2331], ["N", 0.0, 0.8333, 0.2331], ["N", 1.0, 0.3333, 0.2331], ["H", 0.3333, 1.0, 0.2546], ["H", 0.1667, 0.1667, 0.2546], ["H", 0.3333, 0.5, 0.2546], ["H", 0.5, 0.8333, 0.2546], ["H", 0.6667, 0.6667, 0.2546], ["H", 0.6667, 0.1667, 0.2546], ["H", 0.8333, 0.5, 0.2546], ["H", 0.0, 0.8333, 0.2546], ["H", 1.0, 0.3333, 0.2546], ["O", 0.5581, 0.7104, 0.8297], ["O", 0.9577, 0.9924, 0.9621], ["O", 0.0234, 0.0615, 0.7278], ["O", 0.2706, 0.2623, 0.911], ["O", 0.2217, 0.7693, 0.6788], ["O", 0.9295, 0.7437, 0.7245], ["O", 0.4604, 0.2603, 0.7387], ["Al", 0.7863, 0.7753, 0.6533], ["Al", 0.5172, 0.8422, 0.8421], ["O", 0.7797, 0.8404, 0.9114], ["Al", 0.8438, 0.3544, 0.9493], ["O", 0.3938, 0.8781, 0.8599], ["Al", 0.3156, 0.5018, 0.9494], ["O", 0.0159, 0.3076, 0.7935], ["O", 0.1708, 0.5412, 0.7075], ["O", 0.8226, 0.1352, 0.6305], ["Al", 0.4545, 0.053, 0.8051], ["O", 0.4275, 0.3986, 0.8333], ["O", 0.5276, 0.2399, 0.8024], ["Al", 0.2058, 0.8509, 0.7621], ["Al", 0.3687, 0.2298, 0.8173], ["Al", 0.5433, 0.5908, 0.7456], ["Al", 0.9708, 0.146, 0.6455], ["Al", 0.2997, 0.6504, 0.7321], ["O", 0.6553, 0.5255, 0.7308], ["Nd", 0.2061, 0.4227, 0.6748], ["O", 0.5476, 0.3023, 0.9158], ["Nd", 0.9758, 0.5458, 0.7224], ["O", 0.6237, 0.9123, 0.8727], ["O", 0.7309, 0.0394, 0.7187], ["O", 0.4194, 0.0805, 0.6868], ["O", 0.6538, 0.7471, 0.7269], ["O", 0.6839, 0.2734, 0.7089], ["O", 0.2984, 0.1381, 0.6367], ["Al", 0.5018, 0.9472, 0.8909], ["Al", 0.4143, 0.3121, 0.934], ["Al", 0.5249, 0.151, 0.9437], ["Al", 0.0062, 0.7152, 0.8154], ["Al", 0.7524, 0.7816, 0.8218], ["O", 0.0869, 0.8296, 0.7883], ["O", 0.0507, 0.9945, 0.9129], ["O", 0.8413, 0.385, 0.9138], ["Nd", 0.5479, 0.0861, 0.7383], ["O", 0.7861, 0.9132, 0.7964], ["O", 0.3774, 0.9752, 0.7737], ["Al", 0.7679, 0.6957, 0.7086], ["Al", 0.9102, 0.865, 0.9344], ["O", 0.4497, 0.4594, 0.957], ["Al", 0.9163, 0.132, 0.7157], ["O", 0.8182, 0.6638, 0.8149], ["O", 0.351, 0.6648, 0.9641], ["O", 0.5474, 0.9604, 0.814], ["O", 0.3172, 0.6893, 0.631], ["Al", 0.0439, 0.6809, 0.9469], ["Al", 0.589, 0.3597, 0.7127], ["Al", 0.1382, 0.9806, 0.6439], ["O", 0.2586, 0.2622, 0.692], ["O", 0.5844, 0.8936, 0.6773], ["O", 0.3851, 0.1766, 0.9589], ["O", 0.7516, 0.2933, 0.8642], ["Nd", 0.2602, 0.4098, 0.8677], ["O", 0.0078, 0.5534, 0.8192], ["O", 0.4946, 0.9952, 0.9627], ["O", 0.1885, 0.6882, 0.7527], ["Al", 0.0246, 0.9183, 0.7109], ["O", 0.4325, 0.6062, 0.6688], ["Al", 0.85, 0.5211, 0.6465], ["O", 0.657, 0.7946, 0.6322], ["O", 0.448, 0.8247, 0.7282], ["O", 0.6728, 0.2968, 0.9628], ["Al", 0.1769, 0.7111, 0.645], ["O", 0.5854, 0.1024, 0.9108], ["Al", 0.5217, 0.5121, 0.6627], ["O", 0.3661, 0.5289, 0.7393], ["O", 0.2188, 0.604, 0.8707], ["Al", 0.4408, 0.541, 0.8126], ["Al", 0.2588, 0.6595, 0.9054], ["Al", 0.2646, 0.9236, 0.695], ["O", 0.6366, 0.8447, 0.9614], ["O", 0.2842, 0.518, 0.9145], ["O", 0.8743, 0.5342, 0.6817], ["O", 0.5428, 0.5566, 0.7823], ["O", 0.9546, 0.1871, 0.68], ["O", 0.977, 0.2834, 0.7359], ["Al", 0.896, 0.29, 0.7669], ["Al", 0.0894, 0.4499, 0.8165], ["O", 0.9796, 0.5123, 0.9637], ["Nd", 0.6676, 0.1332, 0.6662], ["O", 0.8502, 0.8893, 0.8501], ["O", 0.2724, 0.5139, 0.8188], ["O", 0.1462, 0.9758, 0.6802], ["O", 0.5144, 0.9607, 0.6324], ["Al", 0.859, 0.2176, 0.8594], ["O", 0.8536, 0.4245, 0.7638], ["O", 0.7273, 0.1396, 0.7738], ["O", 0.8231, 0.1182, 0.8296], ["O", 0.2359, 0.2028, 0.7933], ["O", 0.1613, 0.1646, 0.8589], ["O", 0.8643, 0.2136, 0.9609], ["O", 0.872, 0.8642, 0.6851], ["O", 0.7229, 0.3545, 0.6327], ["O", 0.8984, 0.7137, 0.954], ["Al", 0.258, 0.9226, 0.856], ["O", 0.4158, 0.8134, 0.9159], ["O", 0.0314, 0.3603, 0.8517], ["O", 0.1818, 0.8167, 0.9636], ["O", 0.8396, 0.672, 0.6313], ["O", 0.2908, 0.0156, 0.8871], ["O", 0.684, 0.6303, 0.6754], ["O", 0.0209, 0.5554, 0.6321], ["Al", 0.484, 0.8353, 0.9507], ["Nd", 0.6937, 0.4549, 0.7856], ["Al", 0.3578, 0.1985, 0.6741], ["Al", 0.1937, 0.0964, 0.8911], ["Al", 0.4935, 0.7826, 0.6495], ["Nd", 0.2456, 0.2516, 0.7432], ["O", 0.3306, 0.0538, 0.8293], ["O", 0.1033, 0.66, 0.9141], ["Al", 0.7948, 0.9347, 0.8813], ["Nd", 0.0127, 0.1738, 0.9309], ["O", 0.0883, 0.7835, 0.849], ["O", 0.9916, 0.997, 0.6322], ["Nd", 0.9927, 0.5499, 0.8707], ["O", 0.1685, 0.3534, 0.9626], ["O", 0.1534, 0.8439, 0.6285], ["O", 0.1996, 0.931, 0.7289], ["O", 0.119, 0.2955, 0.6318], ["Al", 0.6072, 0.8635, 0.7121], ["Al", 0.7214, 0.0295, 0.8006], ["O", 0.883, 0.124, 0.8877], ["Al", 0.6774, 0.2802, 0.8973], ["O", 0.4731, 0.4503, 0.6293], ["O", 0.5144, 0.3621, 0.6795], ["Nd", 0.0208, 0.0934, 0.8181]]}, "definitions": "The barrier for holes is the channel's valence edge less the insulator's, and that for electrons is the insulator's conduction edge less the channel's. By our own rule, the glass's valence edge passes over one filled level for every 20 anions, which in oxides usually puts it 0.2 to 0.7 eV under the highest, and with nitrogen can put it further. Its conduction edge passes over up to as many empty levels that are spread over fewer than ten atoms.", "run_times": ["r²SCAN and HSE06 on the channel's crystal in our DFT code (4 atoms): 11 s on 16 vCPUs (Intel Xeon).", "melt, quench and vibrations of the glass with PET-MAD, 6 runs (115 atoms): 941 to 2,839 s each on 4 vCPUs (AMD EPYC, Intel Xeon).", "r²SCAN relaxation of the glass in our DFT code, 6 runs (115 atoms): 229 to 498 s each on 16 vCPUs (AMD EPYC, Intel Xeon).", "levels of the glass in our DFT code, once with HSE06 and twice with dielectric-dependent PBE0, 6 runs (115 atoms): 176 to 435 s each on 16 vCPUs (AMD EPYC, Intel Xeon).", "melt and quench of the insulator on the channel with PET-MAD, 10 runs (302 atoms): 724 to 2,618 s each on 16 vCPUs (AMD EPYC, Intel Xeon).", "r²SCAN relaxation of the stack in our DFT code, 10 runs (392 atoms): 469 to 1,526 s each on 16 vCPUs (AMD EPYC, Intel Xeon)."]}